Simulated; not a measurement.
{"formula": "BaB2Se4", "space_group": "Cccm", "property": "point defect", "of": {"defect": "N on Se's site", "site": ["Se", "8l", 0.2495, 0.8894, 0]}, "method": {"name": "HSE06 supercell at one k-point, with the atoms held where r²SCAN+rVV10 left them after a search in PBEsol, and corrected for its size", "program": "VASP 6.6.1, with our DFT code for the band gap and the permittivities, and pydefect 0.10.1 for the correction", "known_error": "Only two deep acceptors' levels were checked, which were 0.06 and 0.13 eV deeper than measured; it binds localised holes less deeply than our study in r²SCAN, by up to 2 eV in the widest gaps."}, "notes": ["Charges from +1 to −1 were calculated, in a supercell of 56 atoms whose images lie 11.1 Å apart. There, at one mean-value k-point, away from Γ, VASP relaxed eleven defect structures with PBEsol, and then, with r²SCAN+rVV10, the best at each charge that the defect held. A relaxation stops, often at its first step in the second functional, once it is predicted to gain under 4 meV more in the first or 8 meV in the second, and that gain is counted. One that runs out of steps may have up to 50 meV left. The size correction (after Kumagai and Oba) uses a static permittivity of 7.5 to 9.9 by axis. Of two sites it is on the one that is lowest at a charge of −1, by 0.07 eV in PBEsol. Its other charges were started only there, and on another site its levels may differ.", "Only the nearest neighbours are listed, so longer bonds may be left out.", "The remaining notes are on the crystal's structure and ground state.", "The crystal lies 16 meV per atom above another structure of this formula, one built by analogy with a form of BaB₂S₄, in space group Cc.", "The gap in r²SCAN+rVV10 is typically 20 to 30% too narrow, by our tests."], "caution": "Some of these results are doubtful; see the notes after them.", "structure": {"cell": {"a": 5.542, "b": 11.079, "c": 11.089}, "sites": [["Ba", "4a", 0, 0, 0.25], ["B", "8l", 0.0002, 0.2517, 0], ["Se", "8k", 0.25, 0.25, 0.1393], ["Se", "8l", 0.2495, 0.8894, 0]], "relaxed_in": "r²SCAN+rVV10", "starting_structure": "a calculated one, made by putting other elements into a structure from the Materials Project or the Crystallography Open Database and relaxing it with the learned potential PET-OMat"}, "values": {"host_band_gap_eV": 2.54, "stable_charges": [1, 0, -1], "transition_levels": [{"charges": "+1/0", "above_valence_band_eV": 0.71, "below_conduction_band_eV": 1.83}, {"charges": "0/-1", "above_valence_band_eV": 0.86, "below_conduction_band_eV": 1.68}]}, "ground_state": {"method": "r²SCAN+rVV10", "program": "our DFT code", "energy_above_hull_meV_per_atom": 16, "magnetic_order": "none"}, "notes_on_the_results": {"notes": ["VASP then ran HSE06 on four of the defect's structures and on the perfect cell, with the atoms held. Those are the states that were stable in r²SCAN or might become so, and the hybrid hasn't tested any other charge. The valence-band top is the perfect cell's highest level, moved by r²SCAN's step from its k-point to the true top, and the gap of 2.5 eV is HSE06's by our DFT code.", "As the Fermi level rises through the gap, the defect's charge goes from +1 to 0, then −1. (+1/0) lies 0.71 eV above the valence-band top and 1.83 eV below the conduction-band bottom. (0/−1) lies 0.86 eV above the valence-band top and 1.68 eV below the conduction-band bottom.", "Counting from the valence-band top, the study from r²SCAN+rVV10's energies, in the same gap, has (+1/0) unsettled at 0.26 eV; (0/−1) at 0.96 eV. That study's energy at a charge of 0 isn't plain r²SCAN's, whose self-interaction tends to spread a carrier. The trapped hole's energy is taken from its orbital, as calculated in the same structure without that carrier.", "At a charge of −1, it has 2 B at 1.45 Å, where Se had 2 B at 2.08 Å, and lies 0.6 Å off the site. At a charge of 0, with one unpaired electron and 56% of the atoms' spin on one Se, it has 2 B at 1.34 to 1.43 Å, where Se had 2 B at 2.08 Å, and lies 0.9 Å off the site, and one Se atom has moved 0.8 Å away from the defect's site. At a charge of +1, it has 2 B at 1.39 to 1.43 Å, where Se had 2 B at 2.08 Å, and lies 1.5 Å off the site.", "With self-interaction taken out, the study in r²SCAN traps a hole 0.96 eV from the valence-band top, at a charge of 0. Methods can differ by half an eV or more on such a carrier, even on one structure.", "The charge 0 is stable by only 0.08 eV, which is within this method's error, so it may not be stable at all. HSE06 often makes so wide a gap too narrow, by a few tenths of an eV or, in the widest, by over 2 eV, so levels may lie further from one edge or both than is given, and one just inside the true gap may be missed."]}, "run_times": {"this_property": ["Our DFT code, r²SCAN single point, 2 runs (14 atoms): 9 s (24 k-points) and 20 s (144 k-points) on 4 vCPUs (AMD EPYC).", "Our DFT code, r²SCAN single point with band energies (14 atoms, 24 k-points, bands at 56 k-points): 12 s on 16 vCPUs (AMD EPYC).", "Our DFT code, r²SCAN single point with band energies, 2 runs (14 atoms): 12 s (81 k-points, bands at 4 k-points) and 13 s (24 k-points, bands at 8 k-points) on 4 vCPUs.", "Our DFT code, HSE06 single point with band energies (14 atoms, 24 k-points, bands at 1 k-point): 96 s on 16 vCPUs (Intel Xeon).", "Our DFT code, r²SCAN DFPT Γ-point phonons, permittivity and Born charges with their ground state (14 atoms, 48 k-points, further k-points of its own for the field's response): 2.6 min on 16 vCPUs (Intel Xeon).", "pydefect, finite-size charge corrections, 21 runs: 2 to 5 s each on 4 vCPUs, summing to 56 s.", "Its runs, timed or not, include those on the perfect crystal, and the semilocal search for the defect's structures."]}}